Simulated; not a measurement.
{"material": "amorphous Si₀.₇Al₀.₃O₁.₈₅ on monolayer MoS₂", "family": "amorphous insulators on monolayer channels", "design": {"channel": "MoS2", "host": "Si", "guest": "Al", "share": 0.3, "nitrogen": 0}, "what": "one periodic stack of amorphous Si₀.₇Al₀.₃O₁.₈₅ and monolayer MoS₂, with two interfaces", "formula": "Al14Mo12H8O89S24Si32", "method": "A stack is periodic, with one perfect trigonal prismatic sheet of 12 formula units between the two faces of a film of the insulator. The film was melted and quenched alone by the learned potential PET-MAD, with every mass set to 25 u, and four hydrogens on each face, which extra anions balance (two H₂O in an oxide). Restraints kept it within 21 Å, the anions apart, and each hydrogen on an anion near its face. That potential, with D3's dispersion, laid the sheet on the film and set the stack's height. Then r²SCAN+rVV10 relaxed its atoms for up to about eight steps at Γ, and r²SCAN at one other k-point lined up the sheet and the film's middle by the potentials at their atoms. The insulator's edges are medians over 6 cells of the glass alone, which PET-MAD quenched and r²SCAN relaxed. They are from PBE0 with 1/ε∞ of exact exchange, in one snapshot of PET-MAD's zero-point and 300 K vibrations. The sheet is cut from the 2H crystal, as r²SCAN+rVV10 relaxes that. Its edges are the free sheet's in HSE06, each moved as spin–orbit coupling moves r²SCAN's. The code is our DFT code, but for the crystal, the spin–orbit shifts and the glass's ε∞, which are VASP's.", "check_against_measurements": {"summary": "This method failed its check, against 20 barriers for holes by photoemission on MoS₂ and WS₂ of one or more layers. A change of insulator was 1.31 eV off (root mean square), where 0.5 was allowed and predicting no change gives 1.28. The values were 1.0 eV off, and the worst, one each of TiO₂ and ZnO, 2.5 eV. Three changes of channel on silica were 0.95 eV off, against 0.57. Six conduction edges by internal photoemission were from 0.4 eV too low to 1.4 eV too high. These figures are from before hydrogen was tethered to the anions in the melt. The channel's gap, which the barrier for electrons subtracts, is unchecked, as are the density, the permittivity and the bonds.", "properties": {}}, "caveats": ["The barriers rest on the dipoles of the film's faces, which the potential and the assumed amount of hydrogen set, and the standard errors leave that out. The potential feels no long-range field, and nothing keeps a film unpolarised. So a stack's barriers are for the film's middle, between faces whose own can differ by 2 eV. An insulator that is grown on a sheet may meet it quite differently, and its screening of the sheet's gap isn't included.", "A stack has a gap if r²SCAN gives it over 0.3 eV at its one k-point. The others are averaged in, and the mean is unsound if they are the majority.", "By our own rule, a cell is partly crystallised if its cations' strongest Bragg peak is over half a perfect crystal's. Glassy ones have 0.15 to 0.4 of it, and some lie between.", "The hybrid's gaps of these glasses can miss those of real films by about 2 eV either way. Silica's is 9.9 eV against a measured 8.9 (Afanas'ev and Stesmans, 2000).", "The quick quench leaves defects in some films, such as molecules of water, or silicon with under four anions."], "against_photoemission": "This very pair wasn't compared. In the check's SiO₂ on monolayer MoS₂, the insulator's conduction edge over the channel's valence edge is 1.41 eV above one group's measured value. In the check's SiO₂ on multilayer MoS₂, the insulator's conduction edge over the channel's valence edge is 0.97 eV above one group's measured value. This design may miss by another amount.", "this_stack": {"electron_barrier_ev": 2.867, "hole_barrier_ev": 3.982, "r2scan_gap_at_one_k_point_ev": 2.138}, "mean_of_all_stacks": {"electron_barrier_ev": 3.076, "hole_barrier_ev": 3.774, "percent_with_a_gap": 93.75}, "partly_crystallised": false, "strongest_bragg_peak_of_the_cations": 0.202, "closest_pair_across_without_hydrogen": {"atoms": "S–O", "angstrom": 3.0}, "hydrogens_on_no_anion": 0, "oxygens_with_two_or_more_hydrogens": 0, "silicons_with_under_four_anions": 1, "quench_ps": 13.8, "structure_from_learned_potential": {"lattice_angstrom": [[11.0, 0.0, 0.0], [-5.5, 9.526, 0.0], [0.0, 0.0, 28.115]], "sites_fractional": [["Mo", 0.1595, 0.671, 0.0534], ["S", 0.8261, 0.3377, 0.9979], ["S", 0.8251, 0.3375, 0.1085], ["Mo", 0.3266, 0.0048, 0.0534], ["S", 0.9926, 0.6704, 0.9982], ["S", 0.9925, 0.6713, 0.1083], ["Mo", 0.1599, 0.1721, 0.0533], ["S", 0.825, 0.8364, 0.9979], ["S", 0.8256, 0.8402, 0.1075], ["Mo", 0.3254, 0.5045, 0.0533], ["S", 0.9937, 0.174, 0.9984], ["S", 0.9921, 0.1716, 0.1084], ["Mo", 0.4918, 0.8376, 0.0531], ["S", 0.1592, 0.5048, 0.9981], ["S", 0.1597, 0.5051, 0.1087], ["Mo", 0.4922, 0.337, 0.0529], ["S", 0.1603, 0.0056, 0.9983], ["S", 0.1591, 0.0048, 0.1084], ["Mo", 0.6585, 0.6704, 0.0531], ["S", 0.3259, 0.3383, 0.998], ["S", 0.3266, 0.3386, 0.1085], ["Mo", 0.8257, 0.0052, 0.0525], ["S", 0.4919, 0.6706, 0.9978], ["S", 0.4925, 0.6713, 0.1085], ["Mo", 0.6587, 0.1713, 0.0529], ["S", 0.3251, 0.8377, 0.998], ["S", 0.3261, 0.8381, 0.1086], ["Mo", 0.8253, 0.5037, 0.0531], ["S", 0.4922, 0.1708, 0.9978], ["S", 0.493, 0.1719, 0.1083], ["Mo", 0.9925, 0.8378, 0.053], ["S", 0.6591, 0.5041, 0.9976], ["S", 0.6578, 0.5032, 0.1081], ["Mo", 0.9928, 0.3392, 0.0535], ["S", 0.6584, 0.0046, 0.9975], ["S", 0.6592, 0.005, 0.1081], ["O", 0.0259, 0.4551, 0.4894], ["O", 0.5558, 0.5129, 0.4565], ["O", 0.1567, 0.2276, 0.7762], ["O", 0.2124, 0.1349, 0.5472], ["Si", 0.6442, 0.9607, 0.641], ["O", 0.4834, 0.9169, 0.626], ["O", 0.7191, 0.822, 0.7674], ["Si", 0.3707, 0.024, 0.7422], ["O", 0.4711, 0.5571, 0.6012], ["O", 0.1517, 0.0688, 0.8476], ["Al", 0.2402, 0.8732, 0.5004], ["O", 0.3377, 0.408, 0.3727], ["O", 0.2122, 0.7221, 0.6053], ["Si", 0.1182, 0.3978, 0.4641], ["O", 0.9947, 0.4071, 0.6167], ["Si", 0.8598, 0.8789, 0.6254], ["O", 0.1212, 0.934, 0.2964], ["O", 0.769, 0.0995, 0.6194], ["O", 0.7055, 0.8721, 0.3474], ["O", 0.2832, 0.6119, 0.7183], ["Si", 0.235, 0.1554, 0.8013], ["O", 0.6875, 0.8386, 0.6201], ["O", 0.6466, 0.2253, 0.297], ["Si", 0.5435, 0.7981, 0.3644], ["O", 0.8185, 0.8128, 0.455], ["Si", 0.6563, 0.3792, 0.2997], ["Si", 0.7438, 0.6435, 0.248], ["O", 0.059, 0.2641, 0.6934], ["O", 0.283, 0.507, 0.46], ["Si", 0.7677, 0.7355, 0.8017], ["Si", 0.7835, 0.4985, 0.7618], ["Si", 0.2538, 0.0853, 0.4316], ["Si", 0.1965, 0.6899, 0.73], ["Al", 0.4035, 0.5051, 0.4217], ["O", 0.7664, 0.4132, 0.3485], ["Si", 0.0158, 0.9368, 0.8717], ["O", 0.0577, 0.4685, 0.8593], ["O", 0.1247, 0.6331, 0.7822], ["Si", 0.9433, 0.9464, 0.4288], ["O", 0.4292, 0.2844, 0.6171], ["Al", 0.5596, 0.4222, 0.5072], ["Al", 0.5095, 0.4674, 0.8045], ["O", 0.7374, 0.494, 0.2579], ["O", 0.0822, 0.6467, 0.6894], ["O", 0.4111, 0.5214, 0.7753], ["Si", 0.3455, 0.1445, 0.6499], ["O", 0.8263, 0.6604, 0.7652], ["O", 0.3358, 0.4141, 0.6918], ["O", 0.6165, 0.4007, 0.7771], ["Si", 0.3815, 0.3938, 0.5945], ["O", 0.3146, 0.2353, 0.4602], ["Si", 0.9583, 0.1913, 0.3834], ["O", 0.8372, 0.7504, 0.5916], ["O", 0.1493, 0.7216, 0.4692], ["O", 0.0539, 0.7065, 0.2452], ["Si", 0.7811, 0.9347, 0.725], ["Al", 0.8133, 0.8033, 0.3423], ["O", 0.0117, 0.3514, 0.775], ["Al", 0.1328, 0.0685, 0.3336], ["Al", 0.0625, 0.5799, 0.6319], ["Al", 0.5021, 0.0241, 0.4248], ["Al", 0.3608, 0.3731, 0.3158], ["O", 0.6107, 0.0624, 0.475], ["O", 0.7745, 0.2503, 0.5434], ["O", 0.304, 0.8587, 0.7335], ["O", 0.0365, 0.1578, 0.3425], ["O", 0.25, 0.2037, 0.2914], ["O", 0.8057, 0.6962, 0.1956], ["Al", 0.6804, 0.6692, 0.4288], ["O", 0.6765, 0.5158, 0.5514], ["Si", 0.0006, 0.5865, 0.4803], ["O", 0.6647, 0.5383, 0.658], ["O", 0.8261, 0.2004, 0.3605], ["Si", 0.8335, 0.6117, 0.5693], ["O", 0.8623, 0.7533, 0.2878], ["Si", 0.1981, 0.2908, 0.6666], ["O", 0.6628, 0.9572, 0.6981], ["O", 0.2612, 0.1005, 0.3765], ["Al", 0.5443, 0.2403, 0.8129], ["Si", 0.0301, 0.7703, 0.2944], ["Si", 0.1384, 0.9912, 0.5757], ["O", 0.0499, 0.3367, 0.4124], ["O", 0.8611, 0.4565, 0.8019], ["O", 0.4519, 0.7183, 0.3177], ["O", 0.2122, 0.1497, 0.6712], ["O", 0.6165, 0.2612, 0.8677], ["O", 0.957, 0.0044, 0.9108], ["O", 0.8973, 0.8467, 0.8334], ["O", 0.0587, 0.8307, 0.897], ["O", 0.701, 0.3114, 0.6318], ["O", 0.5829, 0.1752, 0.3907], ["O", 0.9691, 0.9108, 0.3735], ["O", 0.8059, 0.4544, 0.7097], ["Si", 0.3406, 0.8733, 0.5961], ["Si", 0.6515, 0.1925, 0.5076], ["O", 0.4227, 0.1071, 0.6905], ["O", 0.0136, 0.9951, 0.6055], ["O", 0.1126, 0.2738, 0.4994], ["O", 0.8649, 0.8945, 0.6833], ["O", 0.3949, 0.2774, 0.8194], ["O", 0.1135, 0.8722, 0.54], ["Si", 0.7039, 0.2348, 0.3525], ["O", 0.0948, 0.996, 0.4539], ["O", 0.8881, 0.5701, 0.6193], ["Al", 0.8715, 0.5769, 0.3785], ["O", 0.642, 0.6155, 0.8325], ["O", 0.9058, 0.0706, 0.4251], ["Si", 0.4535, 0.6413, 0.2683], ["O", 0.4177, 0.7149, 0.2244], ["O", 0.4998, 0.0954, 0.7784], ["O", 0.4894, 0.8911, 0.3896], ["O", 0.8893, 0.0785, 0.7522], ["Si", 0.7519, 0.4589, 0.6564], ["O", 0.0089, 0.6742, 0.3397], ["O", 0.2498, 0.0529, 0.7639], ["O", 0.5351, 0.6839, 0.4054], ["O", 0.9337, 0.6085, 0.5291], ["O", 0.3362, 0.0027, 0.4517], ["Si", 0.0273, 0.2303, 0.7498], ["O", 0.349, 0.478, 0.2713], ["O", 0.3879, 0.3797, 0.5347], ["O", 0.272, 0.9992, 0.6132], ["O", 0.3767, 0.9165, 0.5416], ["Al", 0.5946, 0.6435, 0.6438], ["O", 0.8903, 0.5509, 0.4372], ["O", 0.5673, 0.2709, 0.4984], ["O", 0.6129, 0.6631, 0.2589], ["Si", 0.0194, 0.4804, 0.8044], ["O", 0.5244, 0.3864, 0.3139], ["O", 0.7539, 0.6456, 0.3758], ["Si", 0.3954, 0.5607, 0.722], ["O", 0.2185, 0.332, 0.6103], ["Si", 0.2426, 0.2513, 0.5083], ["Al", 0.8254, 0.275, 0.6044], ["O", 0.5359, 0.6735, 0.6961], ["H", 0.4231, 0.8029, 0.2316], ["H", 0.2117, 0.2046, 0.2609], ["H", 0.8912, 0.6951, 0.1886], ["H", 0.0454, 0.6155, 0.248], ["H", 0.7164, 0.3144, 0.8714], ["H", 0.969, 0.0946, 0.9028], ["H", 0.1351, 0.8735, 0.9192], ["H", 0.0807, 0.549, 0.8788]]}, "structure_after_r2scan": {"lattice_angstrom": [[11.0, 0.0, 0.0], [-5.5, 9.526, 0.0], [0.0, 0.0, 28.115]], "sites_fractional": [["Mo", 0.1236, 0.6725, 0.0523], ["S", 0.7895, 0.3391, 0.9966], ["S", 0.7893, 0.3388, 0.1079], ["Mo", 0.2902, 0.0058, 0.0528], ["S", 0.9557, 0.6717, 0.997], ["S", 0.9569, 0.6722, 0.1073], ["Mo", 0.1232, 0.1729, 0.0524], ["S", 0.7889, 0.8379, 0.9966], ["S", 0.7891, 0.8405, 0.1073], ["Mo", 0.2899, 0.5059, 0.0522], ["S", 0.957, 0.1741, 0.9969], ["S", 0.9558, 0.1724, 0.1076], ["Mo", 0.4566, 0.8389, 0.0521], ["S", 0.1232, 0.5062, 0.9966], ["S", 0.1235, 0.506, 0.1079], ["Mo", 0.456, 0.3386, 0.0521], ["S", 0.1244, 0.0065, 0.9975], ["S", 0.1227, 0.0059, 0.1081], ["Mo", 0.6229, 0.6722, 0.0522], ["S", 0.2896, 0.339, 0.9966], ["S", 0.2899, 0.3394, 0.1078], ["Mo", 0.7896, 0.0058, 0.0517], ["S", 0.4564, 0.6722, 0.9965], ["S", 0.4567, 0.6723, 0.1076], ["Mo", 0.623, 0.1723, 0.0521], ["S", 0.2896, 0.8394, 0.9968], ["S", 0.2905, 0.8387, 0.108], ["Mo", 0.7888, 0.505, 0.0523], ["S", 0.4559, 0.1718, 0.9967], ["S", 0.457, 0.1727, 0.108], ["Mo", 0.9559, 0.8393, 0.0522], ["S", 0.6227, 0.5052, 0.9965], ["S", 0.6219, 0.5049, 0.1076], ["Mo", 0.9564, 0.3398, 0.0523], ["S", 0.6227, 0.0058, 0.9963], ["S", 0.6232, 0.0054, 0.1075], ["O", 0.0363, 0.4552, 0.49], ["O", 0.5657, 0.5117, 0.4566], ["O", 0.1679, 0.233, 0.7745], ["O", 0.2212, 0.1342, 0.5475], ["Si", 0.6546, 0.9609, 0.641], ["O", 0.4939, 0.9187, 0.6265], ["O", 0.7279, 0.8213, 0.7674], ["Si", 0.3773, 0.0244, 0.7431], ["O", 0.4819, 0.5566, 0.6009], ["O", 0.1564, 0.0772, 0.8477], ["Al", 0.25, 0.8733, 0.5009], ["O", 0.3468, 0.4052, 0.3738], ["O", 0.2219, 0.7231, 0.606], ["Si", 0.1283, 0.3974, 0.4646], ["O", 0.0055, 0.408, 0.6176], ["Si", 0.8685, 0.8775, 0.6256], ["O", 0.1301, 0.9328, 0.2965], ["O", 0.7801, 0.0994, 0.6195], ["O", 0.7152, 0.8712, 0.3482], ["O", 0.2923, 0.6138, 0.7173], ["Si", 0.2422, 0.1587, 0.8011], ["O", 0.6973, 0.8385, 0.6201], ["O", 0.6569, 0.2252, 0.2979], ["Si", 0.5533, 0.798, 0.3653], ["O", 0.8278, 0.8119, 0.4549], ["Si", 0.6659, 0.3788, 0.3004], ["Si", 0.7505, 0.6423, 0.2488], ["O", 0.0663, 0.2641, 0.6922], ["O", 0.2932, 0.5065, 0.4606], ["Si", 0.7782, 0.7354, 0.8013], ["Si", 0.7921, 0.4976, 0.7619], ["Si", 0.2632, 0.0836, 0.4317], ["Si", 0.2053, 0.6909, 0.7303], ["Al", 0.4134, 0.5047, 0.4221], ["O", 0.7761, 0.4132, 0.3493], ["Si", 0.0233, 0.9404, 0.8712], ["O", 0.0672, 0.4611, 0.8581], ["O", 0.1349, 0.632, 0.7824], ["Si", 0.9529, 0.9453, 0.4286], ["O", 0.4383, 0.2832, 0.617], ["Al", 0.5691, 0.421, 0.5073], ["Al", 0.5184, 0.4687, 0.8042], ["O", 0.7457, 0.493, 0.2585], ["O", 0.0905, 0.6491, 0.6898], ["O", 0.4212, 0.5245, 0.775], ["Si", 0.3534, 0.1442, 0.6503], ["O", 0.8345, 0.6596, 0.7641], ["O", 0.3441, 0.4146, 0.6919], ["O", 0.6248, 0.4006, 0.7769], ["Si", 0.3915, 0.3933, 0.5942], ["O", 0.3236, 0.2331, 0.4605], ["Si", 0.9688, 0.1912, 0.3837], ["O", 0.8444, 0.7478, 0.5922], ["O", 0.1598, 0.7215, 0.4698], ["O", 0.0636, 0.706, 0.2449], ["Si", 0.7907, 0.9339, 0.7252], ["Al", 0.8225, 0.8021, 0.3419], ["O", 0.0157, 0.3503, 0.7733], ["Al", 0.1425, 0.0675, 0.3335], ["Al", 0.0723, 0.5806, 0.6326], ["Al", 0.5129, 0.0248, 0.4257], ["Al", 0.3703, 0.3717, 0.3168], ["O", 0.6223, 0.0622, 0.4758], ["O", 0.7851, 0.2515, 0.5441], ["O", 0.3117, 0.8595, 0.7342], ["O", 0.0473, 0.1578, 0.3429], ["O", 0.2594, 0.2034, 0.2914], ["O", 0.8011, 0.694, 0.1957], ["Al", 0.6899, 0.668, 0.4289], ["O", 0.6854, 0.5128, 0.5518], ["Si", 0.0109, 0.5864, 0.4808], ["O", 0.6723, 0.5351, 0.6587], ["O", 0.8365, 0.2002, 0.3608], ["Si", 0.8422, 0.6096, 0.5698], ["O", 0.8727, 0.7526, 0.2875], ["Si", 0.2068, 0.2918, 0.6663], ["O", 0.6731, 0.9574, 0.6982], ["O", 0.2702, 0.0988, 0.3766], ["Al", 0.5517, 0.2413, 0.8133], ["Si", 0.04, 0.769, 0.294], ["Si", 0.1472, 0.9904, 0.5759], ["O", 0.0591, 0.3367, 0.4129], ["O", 0.8706, 0.4584, 0.8024], ["O", 0.459, 0.7188, 0.3192], ["O", 0.2199, 0.1499, 0.6709], ["O", 0.6201, 0.2639, 0.8685], ["O", 0.9536, 0.9994, 0.9091], ["O", 0.9102, 0.846, 0.8319], ["O", 0.0732, 0.839, 0.8957], ["O", 0.7106, 0.3099, 0.6321], ["O", 0.5948, 0.1761, 0.392], ["O", 0.978, 0.9101, 0.3734], ["O", 0.8151, 0.4518, 0.7101], ["Si", 0.3506, 0.8742, 0.5966], ["Si", 0.6629, 0.1928, 0.5081], ["O", 0.4297, 0.1075, 0.6913], ["O", 0.0215, 0.9931, 0.6054], ["O", 0.1221, 0.2731, 0.4997], ["O", 0.8739, 0.8924, 0.6835], ["O", 0.4028, 0.2794, 0.8187], ["O", 0.1226, 0.8715, 0.5401], ["Si", 0.7147, 0.2353, 0.3532], ["O", 0.1042, 0.9936, 0.4539], ["O", 0.8968, 0.569, 0.62], ["Al", 0.8825, 0.5779, 0.3789], ["O", 0.6523, 0.6154, 0.8321], ["O", 0.9169, 0.0706, 0.4254], ["Si", 0.462, 0.6408, 0.2702], ["O", 0.4281, 0.7126, 0.2256], ["O", 0.5062, 0.0956, 0.7793], ["O", 0.5003, 0.8914, 0.391], ["O", 0.8997, 0.0779, 0.752], ["Si", 0.761, 0.4572, 0.6569], ["O", 0.0185, 0.6736, 0.3397], ["O", 0.2556, 0.0526, 0.7647], ["O", 0.5447, 0.6828, 0.4059], ["O", 0.9436, 0.6082, 0.5296], ["O", 0.3462, 0.002, 0.4522], ["Si", 0.0356, 0.231, 0.7487], ["O", 0.357, 0.4774, 0.2732], ["O", 0.3977, 0.3783, 0.5345], ["O", 0.2808, 0.9992, 0.6135], ["O", 0.3863, 0.9176, 0.5421], ["Al", 0.6044, 0.6418, 0.6438], ["O", 0.901, 0.5514, 0.4377], ["O", 0.5771, 0.2696, 0.4986], ["O", 0.622, 0.6624, 0.2635], ["Si", 0.0276, 0.4791, 0.8041], ["O", 0.5335, 0.3842, 0.3151], ["O", 0.7638, 0.6452, 0.3759], ["Si", 0.4044, 0.5621, 0.7217], ["O", 0.2287, 0.3326, 0.6099], ["Si", 0.2519, 0.2501, 0.5084], ["Al", 0.8369, 0.2754, 0.6052], ["O", 0.5449, 0.6738, 0.6955], ["H", 0.4395, 0.8041, 0.2303], ["H", 0.2186, 0.2079, 0.2618], ["H", 0.8783, 0.685, 0.1833], ["H", 0.064, 0.619, 0.2467], ["H", 0.7185, 0.3097, 0.875], ["H", 0.9789, 0.0963, 0.9068], ["H", 0.1456, 0.8803, 0.9194], ["H", 0.1002, 0.5402, 0.8791]]}, "definitions": "The barrier for holes is the channel's valence edge less the insulator's, and that for electrons is the insulator's conduction edge less the channel's. By our own rule, the glass's valence edge passes over one filled level for every 20 anions, which in oxides usually puts it 0.2 to 0.7 eV under the highest, and with nitrogen can put it further. Its conduction edge passes over up to as many empty levels that are spread over fewer than ten atoms.", "run_times": ["r²SCAN and HSE06 on the channel in our DFT code, 2 runs (3 to 12 atoms): 8 to 30 s each on 16 vCPUs (AMD EPYC, Intel Xeon).", "melt, quench and vibrations of the glass with PET-MAD, 6 runs (114 atoms): 998 to 3,211 s each on 4 vCPUs (AMD EPYC, Intel Xeon).", "r²SCAN relaxation of the glass in our DFT code, 6 runs (114 atoms): 89 to 119 s each on 16 vCPUs (AMD EPYC).", "levels of the glass in our DFT code, once with HSE06 and twice with dielectric-dependent PBE0, 6 runs (114 atoms): 182 to 553 s each on 16 vCPUs (AMD EPYC).", "melt and quench of the film with PET-MAD, 16 runs (143 atoms): 2,276 to 3,042 s each on 4 vCPUs (AMD EPYC).", "relaxation of the sheet on the film with PET-MAD and D3, 16 runs (179 atoms): 385 to 2,686 s each on 4 vCPUs (AMD EPYC).", "r²SCAN+rVV10 relaxation of the stack in our DFT code, 16 runs (179 atoms): 62 to 176 s each on 16 vCPUs (AMD EPYC, Intel Xeon)."]}